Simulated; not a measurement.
{"formula": "BaTi2(P2O7)2", "space_group": "C2/c", "property": "effective masses", "method": {"name": "r²SCAN+U without spin–orbit coupling or phonons, as the bare bands' conductivity masses, averaged over each edge's carriers at 300 K", "program": "The DFT code and BoltzTraP2 26.3.1"}, "notes": ["A carrier's mass is the harmonic mean over directions.", "The distance to the next band is the least at one k-point, among the states within 0.1 eV of the edge.", "A density-of-states mass is that of one band with both spins which would hold as many carriers.", "The moments are held in their order, which a real crystal may have lost at 300 K. Another order, even of nearly the same energy, can halve or double a heavy mass.", "Values are capped at 50 mₑ. A heavier mass is only rough, and the interpolation's noise can make it far too light.", "These masses can depend strongly on the U, and with the same U two codes differed by a quarter in one of our tests. Real carriers in such a crystal may hop as small polarons, which are left out.", "Coordinates of k are in the reciprocal axes of the conventional cell.", "The remaining notes are on the crystal's structure and ground state.", "r²SCAN+U can choose the wrong magnetic order, or give one to a crystal that really has none.", "A U can give moments to a compound with one d electron that really has none, as it does the metal SrVO₃, and VO₂, whose ions really pair."], "caution": "Some of these results are doubtful; see the notes after them.", "values": {"electron_mass_mₑ": 6.3, "electron_masses_by_direction_mₑ": {"along c": 2.1, "normal to the bc plane": "over 50", "along b": "over 50"}, "electron_density_of_states_mass_mₑ": 6.9, "effective_density_of_conduction_states_at_300_K_per_cm3": 4.6e+20, "conduction_bottom_at": "Γ", "distance_to_the_next_conduction_band_of_its_spin_eV": 0.05, "distance_to_the_conduction_bottom_of_the_other_spin_eV": 0.65, "hole_mass_mₑ": 6.5, "hole_masses_by_direction_mₑ": {"along b": 3.9, "at 4° from c": 6.8, "at 4° from the normal to the bc plane": 16}, "hole_density_of_states_mass_mₑ": 3.5, "effective_density_of_valence_states_at_300_K_per_cm3": 1.7e+20, "valence_top_at": "zone-boundary point k = (0, 1, 0)", "distance_to_the_next_valence_band_of_its_spin_eV": 0.0, "distance_to_the_valence_top_of_the_other_spin_eV": 2.51}, "structure": {"cell": {"a": 10.691, "b": 10.623, "c": 9.864, "beta": 102.65}, "sites": [["Ba", "4c", 0.25, 0.25, 0], ["Ti", "4a", 0, 0, 0], ["Ti", "4e", 0, 0.4472, 0.25], ["P", "8f", 0.0578, 0.3128, 0.5596], ["P", "8f", 0.2211, 0.0445, 0.2979], ["O", "8f", 0.0187, 0.179, 0.5825], ["O", "8f", 0.0356, 0.403, 0.8929], ["O", "8f", 0.0687, 0.3365, 0.4114], ["O", "8f", 0.1471, 0.0174, 0.4091], ["O", "8f", 0.1366, 0.0811, 0.1594], ["O", "8f", 0.1839, 0.4389, 0.2056], ["O", "8f", 0.1963, 0.3287, 0.6605]], "relaxed_in": "r²SCAN+U (U = 1.4 eV on Ti)", "starting_structure": "a calculated one from the Materials Project"}, "ground_state": {"method": "r²SCAN+U", "program": "dft", "energy_above_hull_meV_per_atom": 8, "magnetic_order": "ferromagnetic", "kind_of_order_is_decided_in_this_method": false}, "notes_on_the_results": {"notes": ["Electrons, whose edge lies at Γ: 2.12 mₑ along c, 210 normal to the bc plane and 690 along b, with a harmonic mean of 6.28. Their density-of-states mass, that of one band with both spins which would hold as many carriers as all their valleys do, is 6.92 mₑ. At the edge's own wavevector, the next band of its spin lies 0.17 eV higher. Among the states within 0.1 eV of the edge, that vertical distance falls to about 0.05 eV. The other spin's edge lies about 0.65 eV higher.", "The remaining notes are on the crystal's structure and ground state.", "The magnetic order is undecided, since the lowest states are too close to rank with confidence.", "The gap depends on the order: in r²SCAN+U and on the same k-points, another state, with a net moment of 1.0 μB per formula unit, has a gap that is 0.05 eV wider."], "on_the_method": {"known_error": "We have no test on magnets or on bands as narrow as its electrons' and holes', whose masses depend strongly on the functional and the U, and whose real carriers often hop as small polarons."}}, "run_times": {"this_property": ["r²SCAN+U single point with band energies, 5 runs (42 atoms, 75 k-points, spin-polarised): from 63 s (bands at 39 k-points) to 2.9 min (bands at 320 k-points) on 16 vCPUs (AMD EPYC), summing to 10 min.", "BoltzTraP2, band interpolation and Boltzmann transport (42 atoms, 10 bands, 409 irreducible k-points): 8 s on 4 vCPUs (AMD EPYC).", "Together these used 2.8 vCPU-hours."]}}